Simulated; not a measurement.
{"formula": "Bi2Cu5B4O14", "space_group": "P-1", "property": "lattice thermal conductivity", "of": {"temperature_K": 300}, "method": {"name": "the phonons' Boltzmann equation with three-phonon, four-phonon and isotope scattering but none by spins, and wave-like tunnelling between branches, on forces from r²SCAN", "program": "The DFT code, and phono3py 4.13, with our own scripts for the force constants, the four-phonon rates and the isotopes' scattering", "known_error": "In our test of r²SCAN near 300 K on 44 crystals that are bonded in three dimensions, it lay typically 13% above single crystals' measured values and 50% above polycrystals', and one in ten was off by a factor of 2. None of those was a metal or a magnet, or held hydrogen. Our first tests had four-phonon rates from the quartic constants alone. With this record's method, on r²SCAN's or r²SCAN+rVV10's forces from the DFT code, 68 crystals' conductivities near 300 K lay a median of 12% above their measured values, and missed them by a factor of 1.3 on average. Most of those have no molecular ion."}, "notes": ["The crystal is taken as perfectly ordered, and any mixing of its elements on one kind of site, as in a solid solution, would usually lower the conductivity, and greatly if their masses differ widely.", "The conductivity is a mean over directions, for the perfect lattice as it is at 0 K, whether or not that survives to this temperature.", "The force constants were fitted to the forces in 142 randomly displaced supercells, with Born charges found by perturbation theory with PBEsol+U, on the crystal as relaxed in that, with a U of 7 eV on Cu.", "The forces are those of the ferrimagnetic state that was calculated, at 0 K. Heat that the spins carry is left out, and so is their scattering of phonons. That scattering would lower the lattice's part, above all where the spins are disordered. In our test at 300 K, MnF₂, MnO and MnTe, and NiO and Fe₂O₃ with a U, came out at 0.7 to 1.4 times their measured conductivities, but Cr₂O₃ at 3.4 times.", "The strongest bonds set the cubic forces' share, which says little of a loosely held atom.", "The carriers' medians are weighted by the heat that each mode carries, and that of the free path needn't be the product of the other two. These medians follow whichever modes still carry the heat, so more scattering can raise them.", "Branches are counted from the lowest at each wavevector.", "The phonons' mesh has 275 wavevectors, and a listed mode's share of the heat is that of all its equivalent wavevectors together. The modes nearest Γ also stand for the longer waves that the mesh misses, so their shares, and those of the lowest frequencies, depend on the mesh.", "Tunnelling between branches is in the conductivity, and is left out of the shares of the heat and of the medians.", "An element's sites are numbered in the order in which the structure lists them.", "The heat capacity and the diffusivity too are the vibrations' alone.", "Wavevectors q are in the reciprocal axes of the conventional cell.", "The vibrations are calculated without spin–orbit coupling, which can shift them with such heavy atoms.", "The remaining notes are on the crystal's structure and ground state.", "r²SCAN binds monovalent Cu in oxides too weakly against divalent Cu and the metal, by about 0.1 eV for each Cu atom in our test against measurement. So it makes Cu₂O unstable against CuO and Cu, though the real one is stable.", "r²SCAN can choose the wrong magnetic order, or give one to a crystal that really has none."], "caution": "The crystal's structure or ground state is in some doubt; see the notes after the results.", "values": {"conductivity_W_per_m_K": 2.3, "conductivity_by_axis_W_per_m_K": {"a": 2.2, "b": 2.3, "c": 2.3}, "principal_conductivities_W_per_m_K": [1.7, 2.2, 3.1], "isotopically_pure_conductivity_W_per_m_K": 2.4, "conductivity_in_100_nm_grains_W_per_m_K": 1.9, "conductivity_by_axis_within_one_100_nm_grain_W_per_m_K": {"a": 1.8, "b": 1.8, "c": 1.9}, "frequency_below_which_heat_is_carried_in_100_nm_grains_cm-1": {"50%": 55, "90%": 229}, "percent_of_heat_by_the_lowest_three_branches_in_100_nm_grains": 54, "lattice_thermal_diffusivity_mm2_per_s": 0.99, "isochoric_heat_capacity_MJ_per_m3_K": 2.36, "heat_carriers": {"median_free_path_nm": 21, "median_speed_km_per_s": 2.0, "median_lifetime_ps": 8.8, "percent_of_heat_capacity_that_carries_half_the_heat": 0.84}, "frequency_below_which_heat_is_carried_cm-1": {"50%": 42, "90%": 200}, "percent_of_heat_by_frequency_cm-1": {"0 to 50": 57, "50 to 100": 22, "100 to 150": 8, "150 to 200": 4, "200 to 250": 3, "250 to 300": 2, "over 300": 5}, "percent_of_heat_by_branch": {"1": 22, "2": 24, "3": 17, "4": 5, "5": 7, "6": 2, "7 to 75": 24}, "modes_that_carry_the_most_heat": [{"branch": 3, "at": "q = (1/11, 0, 0)", "equivalent_wavevectors": 2, "frequency_cm-1": 33, "speed_km_per_s": 3.9, "lifetime_ps": 25, "percent_of_heat": 4.0}, {"branch": 2, "at": "q = (0, 1/5, 0)", "equivalent_wavevectors": 2, "frequency_cm-1": 27, "speed_km_per_s": 3.4, "lifetime_ps": 28, "percent_of_heat": 2.9}, {"branch": 2, "at": "q = (0, 0, 1/5)", "equivalent_wavevectors": 2, "frequency_cm-1": 25, "speed_km_per_s": 3.4, "lifetime_ps": 28, "percent_of_heat": 2.6}, {"branch": 2, "at": "q = (1/11, 1/5, 1/5)", "equivalent_wavevectors": 2, "frequency_cm-1": 27, "speed_km_per_s": 3.1, "lifetime_ps": 26, "percent_of_heat": 2.3}, {"branch": 1, "at": "q = (1/11, 0, 0)", "equivalent_wavevectors": 2, "frequency_cm-1": 19, "speed_km_per_s": 2.7, "lifetime_ps": 25, "percent_of_heat": 2.0}, {"branch": 3, "at": "q = (0, 0, 1/5)", "equivalent_wavevectors": 2, "frequency_cm-1": 37, "speed_km_per_s": 4.3, "lifetime_ps": 13, "percent_of_heat": 1.9}, {"branch": 1, "at": "q = (0, 0, 1/5)", "equivalent_wavevectors": 2, "frequency_cm-1": 13, "speed_km_per_s": 1.9, "lifetime_ps": 66, "percent_of_heat": 1.9}, {"branch": 2, "at": "q = (1/11, 0, 0)", "equivalent_wavevectors": 2, "frequency_cm-1": 22, "speed_km_per_s": 2.7, "lifetime_ps": 24, "percent_of_heat": 1.8}], "heat_capacity_weighted_anharmonic_linewidth_percent_of_frequency": 2.3, "cubic_forces_at_classical_thermal_displacements_percent_of_harmonic": 14, "four_phonon_percent_of_heat_carrying_phonons_scattering": 11, "tunnelling_percent_of_conductivity": 15}, "structure": {"cell": {"a": 3.525, "b": 9.123, "c": 10.129, "alpha": 68.03, "beta": 81.93, "gamma": 83.18}, "sites": [["Bi", "2i", 0.0104, 0.3551, 0.3275], ["Cu", "1a", 0, 0, 0], ["Cu", "1e", 0.5, 0.5, 0], ["Cu", "1f", 0.5, 0, 0.5], ["Cu", "2i", 0.4494, 0.8216, 0.8475], ["B", "2i", 0.0124, 0.8663, 0.3087], ["B", "2i", 0.3672, 0.7053, 0.1683], ["O", "2i", 0.0663, 0.1273, 0.5585], ["O", "2i", 0.1023, 0.0116, 0.8086], ["O", "2i", 0.1454, 0.3431, 0.118], ["O", "2i", 0.215, 0.7298, 0.294], ["O", "2i", 0.3874, 0.8276, 0.0399], ["O", "2i", 0.4426, 0.8031, 0.6648], ["O", "2i", 0.4905, 0.5534, 0.178]], "relaxed_in": "r²SCAN", "starting_structure": "a calculated one from the Open Quantum Materials Database"}, "ground_state": {"method": "r²SCAN", "program": "dft", "energy_above_hull_meV_per_atom": 28, "magnetic_order": "ferrimagnetic"}, "notes_on_the_results": {"notes": ["The isotopes' scattering is by Tamura's formula, with each atom's density of modes from our own sum over 13,333 wavevectors, in place of phono3py's widths.", "The four-phonon rates are our own sum of the golden rule. Beside the quartic constants, their amplitude has the cubic ones in second order, which cancel much of the quartic term where stiff bonds swing.", "Resonances, which the three-phonon rates already count, are subtracted from the four-phonon ones, and a rate that then falls below zero is set to zero.", "The direction of the lowest principal value lies 37° from a.", "The conductivity would be 11% higher without four-phonon scattering, and unchanged in the relaxation-time approximation.", "Our own correction for the longest sound waves, which phono3py's mesh samples poorly, gives 14% of the conductivity.", "The grains' walls are taken to scatter every phonon. The conductivity in grains includes 0.36 W/(m K) of tunnelling, which was calculated again with the walls' scattering added to the modes' widths. The values by axis within one grain include tunnelling.", "Tunnelling isn't calculated again for the mean values without four-phonon scattering and with one isotope of each element, but is held at 0.36 W/(m K).", "By the fitted force constants, the lowest optical mode at Γ is 50 cm⁻¹, moving the atoms mostly along a, with 80% of its kinetic energy on Bi and 11% on Cu (11% on Cu4); and the lowest mode of the waves that double the cell, at q = (0, 1/2, 1/2), is 20 cm⁻¹, moving the atoms mostly along a, with 59% of its kinetic energy on Bi, 25% on Cu and 15% on O. Under 40 cm⁻¹ the fit can be off by tens of cm⁻¹, and can hide a weak instability. A mode can be low because its atoms are heavy, so these shares needn't show which atom is held most loosely.", "A separate calculation of its harmonic spectrum, by frozen waves, found no imaginary mode at its own wavevectors.", "The remaining notes are on the crystal's structure and ground state.", "The crystal's relaxation began in space group P1 with 25 atoms in the primitive cell, and ended within 0.03 Å of the higher symmetry of space group P-1.", "Without a U, the gap in r²SCAN of a compound with moments on an open d shell can be several times too narrow."]}, "run_times": {"this_property": ["Drawing of randomly displaced supercells: 5 s on 4 vCPUs (AMD EPYC).", "r²SCAN single point, 146 runs (spin-polarised): from 17 s (75 atoms, 5 k-points) to 2.9 min (125 atoms, 18 k-points) on 16 vCPUs, summing to 1.9 h.", "PBEsol+U single point, 3 runs (25 atoms, spin-polarised): from 17 s (42 k-points) to 28 s (144 k-points) on 16 vCPUs (AMD EPYC), summing to 62 s.", "PBEsol+U search for the lowest filling of the orbitals (25 atoms, 12 k-points, spin-polarised, light settings): 40 s on 4 vCPUs (AMD EPYC).", "PBEsol+U relaxation (25 atoms, 42 k-points, spin-polarised, 9 steps): 42 s on 16 vCPUs (AMD EPYC).", "PBEsol+U single point with band energies, 2 runs (25 atoms, 144 k-points, spin-polarised): 27 s (bands at 30 k-points) and 44 s (bands at 132 k-points) on 16 vCPUs (AMD EPYC).", "PBEsol+U DFPT permittivity and Born charges with their ground state (25 atoms, 60 k-points, further k-points of its own for the field's response, spin-polarised): 3.0 min on 16 vCPUs (AMD EPYC).", "phono3py and our own script, phonon Boltzmann transport with three-phonon scattering and randomly sampled four-phonon processes, after a fit of force constants to given forces (25 atoms, 275 three-phonon q-points): 26 min on 16 vCPUs (AMD EPYC).", "Together these used 39 vCPU-hours."]}}